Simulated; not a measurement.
{"formula": "KYMgS3", "space_group": "P2_1/m", "property": "relaxed structure and formation energy", "method": {"name": "r²SCAN+rVV10", "program": "dft"}, "notes": ["A learned potential took the relaxation's first steps, and DFT finished it. No distortion of lower symmetry was looked for, except any that an order of spins or orbitals brings, so the crystal may be unstable against one.", "The hull is built from a list of measured and predicted phases of these elements, in the same method. Most of those were relaxed by a learned potential and then loosely by DFT, which in a few left the potential's cell as it was.", "In our tests the cohesive energies of 22 transition metals missed by 0.4 eV per atom on average, and a compound carries its elements' errors in proportion.", "A label such as S1 counts that element's sites, in the structure's order.", "Our list of phases has no other structure of this formula, so none was compared.", "The gap in r²SCAN+rVV10 is typically 20 to 30% too narrow, by our tests."], "values": {"formation_energy_eV_per_atom": -1.926, "energy_above_hull_meV_per_atom": 110, "cohesive_energy_eV_per_atom": 4.64, "band_gap_eV": 3.12, "gap_is_direct": false, "least_direct_gap_eV": 3.13, "density_g_per_cm3": 2.59, "volume_Å3_per_atom": 26.56, "magnetic_order": "none", "dimensions_of_bonding": 3, "is_polar": false, "nearest_neighbours_Å": {"Mg–S": 2.37, "Y–S": 2.68, "K–S": 3.19}, "neighbours": {"K": "7 S at 3.19 to 3.63 Å", "Y": "6 S at 2.68 to 2.98 Å [YS₆ octahedron, uneven bonds, angles 84 to 96°]", "Mg": "4 S (1 at 2.37, 2 at 2.43 and 1 at 2.48 Å) [MgS₄ tetrahedron, angles 105 to 114°]", "S1": "1 Mg at 2.37 Å, 2 Y at 2.76 Å and 3 K (1 at 3.27 and 2 at 3.33 Å)", "S2": "3 Y (1 at 2.68 and 2 at 2.74 Å) and 2 K at 3.19 Å", "S3": "3 Mg (2 at 2.43 and 1 at 2.48 Å), 1 Y at 2.98 Å and 2 K at 3.63 Å"}, "shortest_distances_of_other_pairs_Å": {"Mg–Mg": 3.0, "Y–Mg": 3.43, "K–Mg": 3.86, "Y–Y": 3.87}, "lowest_mixture_of_other_formulas": [{"formula": "KYS2", "space_group": "R-3m", "share_of_atoms": 0.667, "formation_energy_eV_per_atom": -2.206, "structure_is_from": "the Materials Project"}, {"formula": "MgS", "space_group": "Fm-3m", "share_of_atoms": 0.333, "formation_energy_eV_per_atom": -1.699, "structure_is_from": "the Materials Project"}], "energy_above_that_mixture_meV_per_atom": 110}, "structure": {"cell": {"a": 8.57, "b": 4.077, "c": 9.47, "beta": 105.55}, "sites": [["K", "2e", 0.2027, 0.25, 0.2235], ["Y", "2e", 0.6667, 0.25, 0.1354], ["Mg", "2e", 0.0864, 0.25, 0.6093], ["S", "2e", 0.1156, 0.25, 0.8652], ["S", "2e", 0.5397, 0.25, 0.8445], ["S", "2e", 0.7999, 0.25, 0.4604]], "relaxed_in": "r²SCAN+rVV10", "before_relaxation": {"source": "a calculated one from the Open Quantum Materials Database", "space_group": "P2_1/m", "cell": {"a": 8.659, "b": 4.102, "c": 9.745, "beta": 106.88}, "sites": [["K", "2e", 0.2039, 0.25, 0.2169], ["Y", "2e", 0.6673, 0.25, 0.1354], ["Mg", "2e", 0.0849, 0.25, 0.6096], ["S", "2e", 0.115, 0.25, 0.8612], ["S", "2e", 0.5389, 0.25, 0.8492], ["S", "2e", 0.7999, 0.25, 0.4544]]}}, "notes_on_the_results": {"notes": ["Through its 6 S, Y shares edges with 4 Y and 2 Mg, and a corner with 1 Mg. Through its 4 S, Mg shares edges with 2 Y and 2 Mg, and corners with 1 Y and 2 Mg (Mg–S–Mg 114°). That count leaves out K.", "The formation energy is relative to bcc K, hcp Y (ferromagnetic in r²SCAN+rVV10, unlike the real metal; the moments lower that metal by about 40 meV per Y atom), hcp Mg and orthorhombic S₈.", "No moments survive from a start with parallel spins.", "The band gap is indirect, from the zone-boundary point k = (0, 0, 0.5) to Γ. The least direct gap lies at Γ. Here k is in the reciprocal axes of the conventional cell."], "on_the_method": {"known_error": "On compounds with a large volume per atom in our tests, it missed measured formation enthalpies by 0.06 eV per atom and volumes by 1.7% on average. Its competing phases and elements may have used any of our builds. Put on one zero, their energies agreed within 0.13 meV per atom in nine of ten, but about one magnetic run in fifty ended in another state."}}, "run_times": {"relaxation_and_ground_state": ["The learned potential PET-MAD, first guess at the structure, which DFT may not use (12 atoms): 10 s on 4 vCPUs (Intel Xeon).", "r²SCAN+rVV10 single point (12 atoms, 36 k-points, spin-polarised): 20 s on 4 vCPUs (Intel Xeon).", "r²SCAN+rVV10 single point (12 atoms, 120 k-points): 14 s on 16 vCPUs (Intel Xeon).", "r²SCAN+rVV10 relaxation (12 atoms, 36 k-points, 6 steps): 13 s on 16 vCPUs (Intel Xeon).", "r²SCAN+rVV10 single point with band energies (12 atoms, 36 k-points, bands at 85 k-points): 11 s on 16 vCPUs (Intel Xeon).", "r²SCAN+rVV10 single point with band energies (12 atoms, 36 k-points, bands at 23 k-points): 12 s on 4 vCPUs (Intel Xeon).", "Together these used 13 vCPU-minutes."]}}